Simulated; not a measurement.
{"formula": "Ti2Ge3Si", "space_group": "Pmma", "property": "orbital make-up of the electronic states", "method": {"name": "r²SCAN, with Löwdin's projections of the states", "program": "our DFT code", "known_error": "In our tests on 61 crystals, our DFT code and VASP agreed within 0.05 eV on a centre and 1 point on a share nine times in ten, but another choice of orbitals often changes a share by 10 to 60% of itself, and typically moves a centre by 0.1 eV, or by 0.3 for an early metal's d and 0.7 for a metal's p."}, "notes": ["Our DFT code projects the states on free atoms' orbitals, made orthogonal by Löwdin's method, and our own script averages over energy, so counts and shares are approximate.", "A shell's centre is the mean energy of the middle 80% of its filled states, over all its element's atoms, and its marks are the means around their 10% and 90% points. Its count includes its share of the bonds, so a formally empty shell has one too.", "Energies are from the Fermi level, and states are counted down to −17 eV. A shell may have gaps between its marks, so its centre is a mean and needn't be a level. Weight in a distant band can pull a mark far out, and the centre too.", "Densities of states are of both spins, and are converged to about 5%, except beside narrow peaks and in dips. Those at the Fermi level are averaged over about 0.1 eV, so beside a steep edge they take in its tail.", "The rest of the states lies in shells that aren't named, such as most elements' outer s, or in no orbital, as between the atoms. Most metals' empty p shells aren't projected on, so their neighbours' counts and shares take in part of that weight."], "structure": {"cell": {"a": 3.639, "b": 3.61, "c": 14.252}, "sites": [["Ti", "2e", 0.25, 0, 0.1079], ["Ti", "2f", 0.25, 0.5, 0.6076], ["Ge", "2e", 0.25, 0, 0.4379], ["Ge", "2e", 0.25, 0, 0.7497], ["Ge", "2f", 0.25, 0.5, 0.9379], ["Si", "2f", 0.25, 0.5, 0.2499]], "relaxed_in": "r²SCAN", "starting_structure": "an ordered model of a disordered alloy, made by putting other elements into a structure from the Materials Project or the Crystallography Open Database and relaxing it with the learned potential PET-OMat"}, "values": {"filled_shells": {"Ti 3d": {"electrons_per_atom": 3.1, "centre_eV": -2.35, "lower_mark_eV": -6.3, "upper_mark_eV": -0.7}, "Ge 4s": {"electrons_per_atom": 1.4, "centre_eV": -9.33, "lower_mark_eV": -12.4, "upper_mark_eV": -4.1}, "Ge 4p": {"electrons_per_atom": 2.8, "centre_eV": -4.27, "lower_mark_eV": -9.4, "upper_mark_eV": -1.7}, "Si 3p": {"electrons_per_atom": 2.7, "centre_eV": -4.42, "lower_mark_eV": -10.3, "upper_mark_eV": -1.5}}, "states_at_the_fermi_level_per_eV_per_atom": 0.24, "mean_states_per_eV_per_atom_in_ranges_from_the_fermi_level": {"−1.5 to 0 eV": 0.31, "−0.3 to 0 eV": 0.19, "0 to 0.3 eV": 0.38, "0 to 1.5 eV": 0.62}, "shares_at_the_fermi_level_percent": {"Ti 3d": 75, "Ge 4p": 14, "Si 3p": 6, "Ge 4s": 1, "the rest": 4}, "states_at_the_fermi_level_per_eV_per_atom_of_its_element": {"Ti 3d": 0.55, "Ge 4s": 0.006, "Ge 4p": 0.067, "Si 3p": 0.083}}, "ground_state": {"method": "r²SCAN", "program": "our DFT code", "energy_above_hull_meV_per_atom": 54, "magnetic_order": "none"}, "notes_on_the_results": {"notes": ["Within 1.5 eV of the Fermi level the density of states, per eV and atom and averaged over about 0.1 eV, is highest (1.41) at the upper end of that range. Within 1.5 eV of the Fermi level it is lowest (0.18) at −0.15 eV."]}, "run_times": {"this_property": ["Our DFT code, r²SCAN single point with density of states (12 atoms, 300 k-points, 1,620-point k-mesh for the density of states): 26 s on 16 vCPUs (AMD EPYC)."]}}